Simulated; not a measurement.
{"formula": "Cs2NaFeF6", "space_group": "Fm-3m", "property": "orbital make-up of the electronic states", "method": {"name": "r²SCAN+U (U = 2.5 eV on Fe), with Löwdin's projections of the states", "program": "our DFT code", "known_error": "In our tests on eleven compounds of Cr to Ni, VASP's U, which acts on other orbitals than our DFT code's, gave the d states 1 to 9 points more of the valence edge, in one made the lowest empty state another band's, and moved the d states' centre up by up to 0.4 eV and the anion's p down by up to 0.6 in the five where those were compared, while another choice of orbitals often changes a share by 10 to 60% of itself."}, "notes": ["Our DFT code projects the states on free atoms' orbitals, made orthogonal by Löwdin's method, and our own script averages over energy, so counts and shares are approximate.", "A shell's centre is the mean energy of the middle 80% of its filled states, over all its element's atoms, and its marks are the means around their 10% and 90% points. Its count includes its share of the bonds, so a formally empty shell has one too.", "What a shell has below the lowest energy that is counted, as in the 2s bands of N, O and F, is left out, so its count can be short.", "Energies are from the valence-band top, and states are counted down to −12 eV, or −17 for Cs 5p. A shell may have gaps between its marks, so its centre is a mean and needn't be a level. Weight in a distant band can pull a mark far out, and the centre too.", "The U lowers the filled states of the shell that it acts on and raises the empty ones, so these figures depend on its size.", "The shares of the highest filled and the lowest empty state are means over any states that are degenerate with them. Those within 0.3 eV can differ, since a flatter band nearby can outweigh that state.", "The rest of the states lies in shells that aren't named, such as most elements' outer s, or in no orbital, as between the atoms. Most metals' empty p shells aren't projected on, so their neighbours' counts and shares take in part of that weight.", "The empty d shell of Cs isn't projected on, so the other atoms' shares take in part of that weight.", "These states are calculated without spin–orbit coupling, which would split Cs 5p.", "The remaining notes are on the crystal's structure and ground state.", "The measured crystal that matches it was made under high pressure, and may be only metastable at normal pressure.", "In our tests on five chlorides and bromides, the gap in r²SCAN with a U was up to 1.5 eV too narrow. We have tested no fluoride, whose gap may be several eV too narrow.", "r²SCAN+U can choose the wrong magnetic order, or give one to a crystal that really has none."], "values": {"filled_shells": {"Cs 5p": {"electrons_per_atom": 5.9, "centre_eV": -4.64, "lower_mark_eV": -5.1, "upper_mark_eV": -2.8}, "Fe 3d": {"electrons_per_atom": 5.5, "centre_eV": -4.91, "lower_mark_eV": -5.9, "upper_mark_eV": -1.0}, "F 2p": {"electrons_per_atom": 5.8, "centre_eV": -1.64, "lower_mark_eV": -3.6, "upper_mark_eV": -0.7}}, "shares_within_0.3_eV_of_the_valence_band_top_percent": {"F 2p": 74, "Fe 3d": 24, "the rest": 2}, "shares_within_0.3_eV_of_the_conduction_band_bottom_percent": {"Fe 3d": 92, "F 2p": 8, "the rest": 1}, "shares_of_the_highest_filled_state_percent": {"F 2p": 75, "Fe 3d": 24, "the rest": 1}, "shares_of_the_lowest_empty_state_percent": {"Fe 3d": 92, "F 2p": 7, "the rest": 1}}, "structure": {"cell": {"a": 8.721}, "sites": [["Cs", "8c", 0.25, 0.25, 0.25], ["Na", "4a", 0, 0, 0], ["Fe", "4b", 0.5, 0.5, 0.5], ["F", "24e", 0.275, 0, 0]], "relaxed_in": "r²SCAN+U (U = 2.5 eV on Fe)", "starting_structure": "a measured one from the Crystallography Open Database"}, "ground_state": {"method": "r²SCAN+U", "program": "our DFT code", "energy_above_hull_meV_per_atom": 0, "magnetic_order": "antiferromagnetic"}, "notes_on_the_results": {"notes": ["The highest energy at which Cs 5p holds most of the states is −4.19 eV, and the next band begins 0.10 eV above that."]}, "run_times": {"this_property": ["Our DFT code, r²SCAN+U single point with density of states (20 atoms, 48 k-points, 567-point k-mesh for the density of states, spin-polarised): 35 s on 16 vCPUs (AMD EPYC)."]}}